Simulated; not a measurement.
{"formula": "CdInSbTe", "space_group": "R3m", "property": "point defect", "of": {"defect": "Mg on In's site"}, "method": {"name": "HSE06 supercell at one k-point, with the atoms held where r²SCAN+rVV10 left them after a search in PBEsol, and corrected for its size", "program": "VASP 6.6.1, with our DFT code for the band gap and the permittivities, and pydefect 0.10.1 for the correction", "known_error": "Only two deep acceptors' levels were checked, which were 0.06 and 0.13 eV deeper than measured."}, "notes": ["Only the nearest neighbours are listed, so longer bonds may be left out.", "A shallow level's depth isn't the hybrid's own, since the model takes its mass and permittivity from the study in r²SCAN.", "The remaining notes are on the crystal's structure and ground state.", "The ground state's two gaps alone don't show whether spin–orbit coupling has inverted the bands.", "Without spin–orbit coupling, a narrow gap in r²SCAN+rVV10 of a compound of Sb, Te, Hg or Tl can be too wide as well as too narrow.", "With spin–orbit coupling a gap in r²SCAN+rVV10 is usually too narrow, unless the bands are inverted, so it needn't be nearer the real one than the gap without."], "caution": "Some of these results are doubtful; see the notes after them.", "values": {"host_band_gap_eV": 0.81, "stable_charges": [0, -1], "transition_levels": [{"charges": "0/-1", "above_valence_band_eV": 0.03, "below_conduction_band_eV": 0.78, "kind": "shallow acceptor"}]}, "structure": {"cell": {"a": 4.605, "c": 22.666}, "sites": [["Cd", "3a", 0, 0, 0], ["In", "3a", 0, 0, 0.4961], ["Sb", "3a", 0, 0, 0.123], ["Te", "3a", 0, 0, 0.6217]], "relaxed_in": "r²SCAN+rVV10", "starting_structure": "a calculated one, made by putting other elements into a structure from the Materials Project or the Crystallography Open Database and relaxing it with the learned potential PET-OMat"}, "ground_state": {"method": "r²SCAN+rVV10", "program": "our DFT code", "energy_above_hull_meV_per_atom": 17, "magnetic_order": "none"}, "notes_on_the_results": {"notes": ["Charges from +1 to −1 were calculated, in a supercell of 48 atoms whose images lie 12.2 Å apart. There, at one mean-value k-point, away from Γ, VASP relaxed eight defect structures with PBEsol, and then, with r²SCAN+rVV10, the best at each charge that the defect held. A relaxation stops, often at its first step in the second functional, once it is predicted to gain under 4 meV more in the first or 8 meV in the second, and that gain is counted. One that runs out of steps may have up to 50 meV left. The size correction (after Kumagai and Oba) uses a static permittivity of 13.3 to 13.8 by axis. Across a direct gap of only 0.54 eV that permittivity may be too large, and so the correction too small.", "VASP then ran HSE06 on two of the defect's structures and on the perfect cell, with the atoms held. Those are the states that were stable in r²SCAN or might become so, and the hybrid hasn't tested any other charge. The valence-band top is the perfect cell's highest level, moved by r²SCAN's step from its k-point to the true top, and the gap of 0.8 eV is HSE06's by our DFT code. These values leave out spin–orbit coupling, which narrows the ground state's gap by 0.23 eV.", "As the Fermi level rises through the gap, the defect's charge goes from 0 to −1. (0/−1) is shallow: no deeper state of its hole was found, and a hydrogen-like model with a calculated band mass of 0.44 free-electron masses binds it by roughly 0.032 eV. No positive state was found to be stable in the gap.", "Counting from the valence-band top, the study from r²SCAN+rVV10's energies, in the same gap, has (0/−1) shallow, about 0.032 eV from the valence-band top by a hydrogen-like model.", "At a charge of −1, it has 1 Te at 2.74 Å and 3 Sb at 2.77 Å, where In had 3 Sb at 2.81 Å and 1 Te at 2.85 Å.", "In HSE06 some of the charge is in a band at a charge of 0, so that state is left out.", "These further numbers aren't settled. A state at a charge of 0 isn't counted, since some of the charge is in a band. If it is counted, then by HSE06's own states, at 0 and −1, (0/−1) lies 0.07 eV above the valence-band top. The energy of so spread a hole depends on the cell. At its one k-point, the perfect crystal's highest filled level lies 0.18 eV below the valence-band top, and the hole gains up to 0.08 eV by exchange with itself."]}, "run_times": {"this_property": ["Our DFT code, r²SCAN single point, 2 runs (4 atoms): 4 s (64 k-points) and 8 s (256 k-points) on 4 vCPUs (Intel Xeon 6975P-C).", "Our DFT code, r²SCAN single point with band energies, 3 runs (4 atoms, 196 k-points): from 5 s (bands at 3 k-points) to 24 s (bands at 98 k-points) on 4 vCPUs, summing to 34 s.", "Our DFT code, HSE06 single point (4 atoms, 108 k-points): 27 s on 16 vCPUs (AMD EPYC).", "Our DFT code, r²SCAN DFPT Γ-point phonons, permittivity and Born charges with their ground state (4 atoms, 256 k-points, further k-points of its own for the field's response): 2.1 min on 4 vCPUs (Intel Xeon 6975P-C).", "pydefect, finite-size charge corrections, 8 runs: 2 to 3 s each on 4 vCPUs (AMD EPYC), summing to 18 s.", "Its runs, timed or not, include those on the perfect crystal, and the semilocal search for the defect's structures."]}}